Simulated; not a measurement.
{"formula": "YNi3B2", "space_group": "P6/mmm", "property": "orbital make-up of the electronic states", "method": {"name": "r²SCAN, with Löwdin's projections of the states", "program": "our DFT code", "known_error": "In our tests on 61 crystals, our DFT code and VASP agreed within 0.05 eV on a centre and 1 point on a share nine times in ten, but another choice of orbitals often changes a share by 10 to 60% of itself, and typically moves a centre by 0.1 eV, or by 0.3 for an early metal's d and 0.7 for a metal's p."}, "notes": ["Our DFT code projects the states on free atoms' orbitals, made orthogonal by Löwdin's method, and our own script averages over energy, so counts and shares are approximate.", "A shell's centre is the mean energy of the middle 80% of its filled states, over all its element's atoms, and its marks are the means around their 10% and 90% points. Its count includes its share of the bonds, so a formally empty shell has one too.", "Energies are from the Fermi level, and states are counted down to −12 eV, or −17 for Y 4d and B 2p. A shell may have gaps between its marks, so its centre is a mean and needn't be a level. Weight in a distant band can pull a mark far out, and the centre too.", "Densities of states are of both spins, and are converged to about 5%, except beside narrow peaks and in dips. Those at the Fermi level are averaged over about 0.1 eV, so beside a steep edge they take in its tail.", "The rest of the states lies in shells that aren't named, such as most elements' outer s, or in no orbital, as between the atoms. Most metals' empty p shells aren't projected on, so their neighbours' counts and shares take in part of that weight.", "The d shell of Y is wide enough to take in part of the neighbours' states, so its weight in the filled states and at the Fermi level can be too high."], "structure": {"cell": {"a": 4.95, "c": 3.117}, "sites": [["Y", "1a", 0, 0, 0], ["Ni", "3g", 0.5, 0, 0.5], ["B", "2c", "1/3", "2/3", 0]], "relaxed_in": "r²SCAN", "starting_structure": "a calculated one from the Alexandria database"}, "values": {"filled_shells": {"Y 4d": {"electrons_per_atom": 2.2, "centre_eV": -3.48, "lower_mark_eV": -8.2, "upper_mark_eV": -0.7}, "Ni 3d": {"electrons_per_atom": 8.7, "centre_eV": -2.88, "lower_mark_eV": -4.7, "upper_mark_eV": -1.5}, "B 2p": {"electrons_per_atom": 2.7, "centre_eV": -4.2, "lower_mark_eV": -7.0, "upper_mark_eV": -1.1}}, "states_at_the_fermi_level_per_eV_per_atom": 0.62, "mean_states_per_eV_per_atom_in_ranges_from_the_fermi_level": {"−1.5 to 0 eV": 0.42, "−0.3 to 0 eV": 0.47, "0 to 0.3 eV": 0.61, "0 to 1.5 eV": 0.54}, "shares_at_the_fermi_level_percent": {"Ni 3d": 56, "B 2p": 20, "Y 4d": 13, "the rest": 10}, "states_at_the_fermi_level_per_eV_per_atom_of_its_element": {"Y 4d": 0.49, "Ni 3d": 0.7, "B 2p": 0.38}}, "ground_state": {"method": "r²SCAN", "program": "our DFT code", "energy_above_hull_meV_per_atom": 73, "magnetic_order": "none"}, "notes_on_the_results": {"notes": ["Within 1.5 eV of the Fermi level the density of states, per eV and atom and averaged over about 0.1 eV, is highest (0.84) at +0.50 eV. It stays above half of that from −0.18 to +0.97 eV. Within 1.5 eV of the Fermi level it is lowest (0.25) at the upper end of that range."]}, "run_times": {"this_property": ["Our DFT code, r²SCAN single point with density of states (6 atoms, 704 k-points, 4,725-point k-mesh for the density of states): 15 s on 4 vCPUs (AMD EPYC)."]}}